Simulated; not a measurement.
{"formula": "NbNiRu2", "space_group": "P4/mmm", "property": "electric field gradients and quadrupole couplings", "method": {"name": "r²SCAN", "program": "our DFT code", "known_error": "In our tests on 74 crystals, 83 quadrupole couplings of various elements lay typically 10% from the measured ones, and within 25% four times in five, though small ones can be far off."}, "notes": ["The gradients are for atoms at rest. Vzz is the tensor's principal value of largest size. A coupling is the size of eQVzz/h, for the isotope's tabulated quadrupole moment Q (Stone, IAEA, INDC(NDS)-0833, 2021).", "The gradient at Ni is less sure than the known error says. In our repeats of gradients over 0.3 × 10²¹ V/m² that passed our other checks, our DFT code's and VASP's sizes differed by over a quarter at 17 of 48 sites of Ni and 12 of 44 of Ir, against 4% of all others."], "caution": "Some of these results are doubtful; see the notes after them.", "structure": {"cell": {"a": 3.836, "c": 3.721}, "sites": [["Nb", "1a", 0, 0, 0], ["Ni", "1c", 0.5, 0.5, 0], ["Ru", "2e", 0, 0.5, 0.5]], "relaxed_in": "r²SCAN", "starting_structure": "a calculated one from the Alexandria database"}, "values": {"sites": {"Nb": {"Vzz_1e21_V_per_m2": -0.6, "asymmetry": 0.0, "Vzz_axis": "along c", "isotope": "93Nb", "quadrupole_coupling_size_MHz": 4.65, "highest_NQR_line_MHz": 0.774}, "Ni": {"Vzz_1e21_V_per_m2": 0.81, "asymmetry": 0.0, "isotope": "61Ni", "quadrupole_coupling_size_MHz": 3.16, "highest_NQR_line_MHz": 1.58}, "Ru": {"Vzz_1e21_V_per_m2": -2.3, "asymmetry": 1.0, "isotope": "101Ru", "quadrupole_coupling_size_MHz": 25.5, "highest_NQR_line_MHz": 6.76}}}, "ground_state": {"method": "r²SCAN", "program": "our DFT code", "energy_above_hull_meV_per_atom": 0, "magnetic_order": "none"}, "notes_on_the_results": {"notes": ["By Löwdin's projections, Nb's d orbitals hold 4.24 electrons, and dxy + dx²−y² − (dxz + dyz)/2 − dz² is −0.02, with z along the axis of Vzz. These counts move charge from anions to cations, so they compare only between sites with like neighbours, and to about 0.03 electron. A positive imbalance makes Vzz more positive, but uneven p orbitals, which aren't counted, often outweigh it.", "At Ni and Ru, a coarser mesh of k-points may change the gradient by up to a quarter, or by 0.04 × 10²¹ V/m² where it is small.", "Where the asymmetry is near 1, Vzz's sign and axis say little."]}, "run_times": {"this_property": ["Our DFT code, r²SCAN single point with electric field gradients (4 atoms, 18,000 k-points): 17 s on 16 vCPUs (AMD EPYC).", "Our DFT code, r²SCAN single point with electric field gradients (4 atoms, 6,750 k-points): 32 s on 4 vCPUs (AMD EPYC).", "Our DFT code, r²SCAN single point (4 atoms, 3,744 k-points): 24 s on 4 vCPUs (AMD EPYC).", "Together these used 8.3 vCPU-minutes."]}}